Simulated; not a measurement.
{"material": "amorphous Ta₇₅N₂₅", "nominal_atomic_percent": {"N": 25, "Ta": 75}, "how_its_cells_were_made": "The learned potential PET-MAD-S 1.6 cooled 6 melts of about 100 atoms (starting temperature 4400 to 4500 K) at 97 to 890 K/ps, with its pressure corrected to DFT's, to 45% of their starting temperature, and then to 300 K in a few ps. VASP, in r²SCAN at one k-point, without spin, then relaxed each glass's atoms and volume at 0 K. Springs keep nitrogen atoms from pairing while a cell is hot, so a real melt might lose that nitrogen as gas. So fast a quench leaves more disorder than a real glass has, and the composition may really crystallise or unmix.", "cell": "Number 5 of 6. One cell's values scatter about the glass's.", "atoms_in_the_cell": {"N": 25, "Ta": 75}, "structure": {"method": "A learned potential's quench, relaxed in r²SCAN by VASP.", "cubic_cell_side_angstrom": 11.536, "positions_angstrom": {"N": [[8.24, 7.57, 8.71], [8.68, 3.11, 5.36], [6.14, 11.22, 0.41], [9.17, 7.05, 5.91], [8.17, 7.03, 2.78], [9.69, 1.6, 0.73], [11.27, 10.5, 9.69], [4.88, 0.74, 2.59], [11.51, 6.97, 11.27], [6.33, 8.26, 5.75], [1.77, 1.22, 2.55], [5.82, 3.84, 2.41], [1.74, 7.69, 6.35], [11.46, 7.16, 8.08], [8.24, 5.2, 0.15], [1.55, 11.48, 5.09], [6.17, 5.63, 9.32], [2.26, 2.2, 9.82], [11.19, 9.47, 3.73], [5.77, 0.77, 8.49], [3.52, 10.2, 1.66], [6.76, 2.03, 10.74], [10.6, 4.96, 6.55], [9.47, 2.39, 9.21], [0.91, 5.81, 4.09]], "Ta": [[4.86, 1.54, 6.7], [5.27, 6.42, 6.27], [7.57, 9.92, 4.83], [4.79, 5.5, 3.38], [10.32, 2.59, 4.21], [10.77, 5.1, 3.01], [4.54, 10.69, 8.77], [9.34, 4.31, 10.01], [7.52, 3.11, 3.48], [8.5, 1.04, 5.83], [0.05, 2.32, 1.76], [2.38, 2.18, 0.45], [6.1, 9.49, 10.74], [9.55, 7.96, 3.98], [4.5, 1.96, 9.82], [7.34, 2.2, 8.71], [6.14, 0.62, 4.36], [7.18, 5.48, 1.9], [5.71, 10.23, 2.32], [11.47, 6.8, 5.96], [9.89, 0.41, 8.57], [4.45, 2.61, 3.38], [2.02, 2.03, 4.66], [0.16, 1.16, 6.56], [1.75, 0.08, 9.63], [2.64, 11.26, 6.84], [7.81, 8.65, 1.44], [0.59, 7.64, 2.9], [7.74, 5.55, 8.02], [0.13, 4.99, 8.39], [6.68, 3.59, 6.08], [10.32, 10.38, 5.52], [9.77, 3.19, 7.25], [0.07, 2.54, 9.78], [6.06, 1.84, 1.16], [1.59, 11.0, 1.28], [3.39, 8.51, 2.85], [2.1, 4.41, 2.83], [3.16, 8.98, 11.27], [6.59, 4.1, 10.74], [0.24, 4.92, 0.07], [8.96, 9.51, 10.15], [8.8, 0.73, 2.59], [2.67, 5.72, 7.47], [7.41, 6.89, 10.57], [0.21, 9.02, 11.21], [0.14, 0.08, 3.51], [1.55, 7.09, 9.74], [2.7, 6.38, 0.82], [9.03, 5.18, 5.19], [6.3, 7.68, 3.77], [4.4, 4.27, 0.8], [9.09, 3.46, 1.18], [5.28, 7.31, 0.98], [2.3, 2.7, 7.69], [3.25, 11.34, 3.62], [0.19, 9.3, 8.07], [4.14, 11.45, 0.08], [9.18, 8.62, 7.15], [9.72, 6.73, 0.89], [4.98, 4.2, 8.27], [10.21, 9.89, 1.84], [4.48, 6.8, 9.72], [0.78, 4.2, 5.56], [7.32, 11.03, 7.87], [3.11, 8.51, 7.62], [10.15, 7.05, 9.61], [4.72, 9.69, 5.52], [6.46, 8.5, 7.83], [3.77, 4.05, 5.6], [2.74, 6.65, 4.79], [10.91, 0.24, 11.36], [1.52, 9.31, 4.99], [2.61, 4.41, 10.05], [8.01, 0.27, 11.42]]}}, "density": {"method": "The volume that VASP's r²SCAN gave after the learned potential's quench.", "known_error": "Against 31 measured amorphous metals it was 3% high on average, and its root-mean-square error in a change was 9%.", "g_per_cm3": 15.1}, "resistivity": {"method": "Calculated by the Kubo–Greenwood formula, in r²SCAN without spin, by our plane-wave PAW DFT code, at 500 eV on a shifted 3×3×3 mesh. The formula's delta function is broadened to a half-width of 0.1 eV at 1/e of its height. The conductivity is averaged over the axes. The structure is VASP's relaxed one, with no thermal motion, so the temperature enters only by the Fermi function. Spin–orbit coupling, localisation beyond the cell, and a real sample's impurities, voids and surfaces are left out.", "known_error": "It narrowly missed our bar on 93 measured amorphous metals with under 40% of Mn, Fe and Co. It was about 10% low on average, and the root-mean-square error of the logarithm was 26% (32% among films), against 53% for one constant. By a split made afterwards, the 71 that are based on transition metals give 21% against 28%, with 83% of clearly different pairs in the right order, where our bar is 85%. All ten that measure over 300 µΩ cm came out at 0.4 to 0.7 of that. Only one of the 93 held nitrogen, and none was a boride or phosphide of an early transition metal.", "cautions": ["Some of these results are doubtful; see the notes after them."], "at_300_k_microohm_cm": 209.0, "at_other_broadenings_microohm_cm": {"0.05 eV": 217.0, "0.2 eV": 193.0, "0.4 eV": 183.0}, "notes_on_the_results": {"cautions": ["In this cell, the program found no broadening at which the conductivity is level at 300 K.", "The ten checked alloys that were calculated at over 200 µΩ cm came out at 0.5 to 1.4 of their measured values, and mostly too low."]}}, "density_of_states": {"method": "Our sums over the same levels, in r²SCAN without spin, by our plane-wave PAW DFT code, each broadened by exp(−x²/s²) with s = 0.15 eV, and counting both spins.", "known_error": "It wasn't checked against measurements. A measured Sommerfeld coefficient is larger than the bare one, by the electrons' coupling to vibrations and spins.", "at_the_fermi_level_per_ev_and_atom": 0.51}, "run_times": ["r²SCAN ground state and Kubo–Greenwood sums in our DFT code (100 atoms): 240 s on 16 vCPUs (AMD EPYC)."]}